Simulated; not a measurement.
{"formula": "Ni7AlAs2", "space_group": "I4/mmm", "property": "relaxed structure and formation energy", "method": {"name": "r²SCAN", "program": "dft", "known_error": "On compounds other than oxides and halides in our tests, it missed measured formation enthalpies by 0.06 eV per atom and volumes by 1.6% on average. Its competing phases and elements may have used any of our builds. Put on one zero, their energies agreed within 0.13 meV per atom in nine of ten, but about one magnetic run in fifty ended in another state."}, "notes": ["A learned potential took the relaxation's first steps, and DFT finished it. No distortion of lower symmetry was looked for, except any that an order of spins or orbitals brings, so the crystal may be unstable against one.", "The hull is built from a list of measured and predicted phases of these elements, in the same method. Most of those were relaxed by a learned potential and then loosely by DFT, which in a few left the potential's cell as it was.", "In our tests the cohesive energies of 22 transition metals missed by 0.4 eV per atom on average, and a compound carries its elements' errors in proportion.", "The states at the Fermi level are averaged over about 0.1 eV.", "A label such as Ni1 counts that element's sites, in the structure's order.", "The formation energy is relative to ferromagnetic fcc Ni, fcc Al and black As (not its usual form).", "Our list of phases has no other structure of this formula, so none was compared."], "values": {"formation_energy_eV_per_atom": -0.31, "energy_above_hull_meV_per_atom": 24, "cohesive_energy_eV_per_atom": 4.5, "band_gap_eV": 0.0, "states_at_fermi_level_per_eV_per_atom": 0.34, "unenhanced_sommerfeld_coefficient_mJ_per_K2_per_mol_of_atoms": 0.8, "density_g_per_cm3": 7.95, "volume_Å3_per_atom": 12.28, "magnetic_order": "none", "dimensions_of_bonding": 3, "is_polar": false, "nearest_neighbours_Å": {"Ni–As": 2.32, "Ni–Al": 2.5, "Ni–Ni": 2.5}, "neighbours": {"Ni1": "8 Ni at 2.50 Å and 4 Al at 2.56 Å [cuboctahedron]", "Ni2": "4 As at 2.35 Å and 6 Ni (4 at 2.56 and 2 at 2.96 Å) [NiAs₄ tetrahedron, angles 101 to 114°]", "Ni3": "2 As at 2.32 Å, 7 Ni (2 at 2.50, 4 at 2.56 and 1 at 2.96 Å) and 2 Al at 2.50 Å", "Al": "12 Ni (8 at 2.50 and 4 at 2.56 Å) [cuboctahedron]", "As": "8 Ni (4 at 2.32 and 4 at 2.35 Å) [AsNi₈ cube]"}, "shortest_distances_of_other_pairs_Å": {"Al–Al": 3.62}, "lowest_mixture_of_other_formulas": [{"formula": "Ni5AlAs", "space_group": "P4/mmm", "share_of_atoms": 0.7, "formation_energy_eV_per_atom": -0.369, "structure_is_by_analogy": true}, {"formula": "Ni12As5", "space_group": "I4/m", "share_of_atoms": 0.207, "formation_energy_eV_per_atom": -0.224, "structure_is_by_analogy": true}, {"formula": "Ni11As8", "space_group": "P4_12_12", "share_of_atoms": 0.093, "formation_energy_eV_per_atom": -0.309, "structure_is_from": "the Materials Project"}], "energy_above_that_mixture_meV_per_atom": 24}, "structure": {"cell": {"a": 3.622, "c": 18.718}, "sites": [["Ni", "2a", 0, 0, 0], ["Ni", "4d", 0, 0.5, 0.25], ["Ni", "8g", 0, 0.5, 0.0917], ["Al", "2b", 0, 0, 0.5], ["As", "4e", 0, 0, 0.1696]], "relaxed_in": "r²SCAN", "before_relaxation": {"source": "a calculated one from the Alexandria database", "space_group": "I4/mmm", "cell": {"a": 3.66, "c": 18.929}, "sites": [["Ni", "2a", 0, 0, 0], ["Ni", "4d", 0, 0.5, 0.25], ["Ni", "8g", 0, 0.5, 0.0918], ["Al", "2b", 0, 0, 0.5], ["As", "4e", 0, 0, 0.1696]]}}, "notes_on_the_results": {"notes": ["Through its 4 As, Ni2 shares edges with 6 Ni, and corners with 16 Ni (Ni–As–Ni 101 to 179°). Through its 2 As, Ni3 shares an edge with 1 Ni, and corners with 12 Ni (Ni–As–Ni 67 to 179°). That count leaves out Al.", "The relaxed crystal is itself among the listed phases, one from Alexandria.", "No lower state came from starting with parallel or opposed spins."]}, "run_times": {"relaxation_and_ground_state": ["The learned potential PET-OMat, first guess at the structure, which DFT may not use (10 atoms): 14 s on 4 vCPUs (AMD EPYC).", "r²SCAN single point, 9 runs: from 8 s (10 atoms, 256 k-points, light settings) to 39 s (20 atoms, 128 k-points, spin-polarised, light settings) on 4 vCPUs (AMD EPYC), summing to 2.4 min.", "r²SCAN single point, 2 runs (20 atoms, spin-polarised, light settings): 15 s (128 k-points) and 22 s (196 k-points) on 16 vCPUs (AMD EPYC).", "r²SCAN relaxation (10 atoms, 288 k-points, 5 steps): 17 s on 4 vCPUs (AMD EPYC).", "r²SCAN single point with band energies (10 atoms, 512 k-points, bands at 184 k-points): 9 s on 16 vCPUs (AMD EPYC).", "Together these used 24 vCPU-minutes."]}}